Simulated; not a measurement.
{"formula": "MgMoO4", "space_group": "P2/c", "property": "the electronic and static permittivities, Born charges and optical vibrations at Γ", "method": {"name": "the dielectric response, starting from the crystal as relaxed in HSEsol", "program": "our DFT code", "run_in": "HSEsol", "as_run": ["Our DFT code calculated the response to a field and the vibrations at Γ by perturbation theory in HSEsol, for the relaxed crystal. The force constants come from a coarser k-mesh than usual, and are corrected by the change that r²SCAN shows between the two."], "by_quantity": ["birefringence: HSEsol, of the electrons alone, at long wavelengths; in size", "refractive index: HSEsol, of the electrons alone, at long wavelengths"], "in_general": "Perturbation theory gives the electronic permittivity and, except in most magnets, the Born charges. Where it can't take the ground state's functional, another stands in. Harmonic vibrations give the ions' part. Against measurements, r²SCAN's electronic permittivity was typically 5% off (HSE06's 2%), at worst 31% high or 66% low, and the top frequency 3%. Across 120 crystals, r²SCAN's static permittivity was typically 4% off below 20, and 21% above. Our DFT code gives the electrons' response and force constants. A repeat uses VASP. Our own scripts take slopes where runs give only forces or Berry phases, impose symmetry and sum rules, find the modes, and apply Gonze and Lee's formulas.", "caveats": ["This is the dense wolframite form. The usual form is in C2/m, and is calculated apart."]}, "notes": ["Our DFT code calculated the response to a field and the vibrations at Γ by perturbation theory in HSEsol, for the relaxed crystal. The force constants come from a coarser k-mesh than usual, and are corrected by the change that r²SCAN shows between the two."], "values": {"electronic_permittivity": 4.24, "static_permittivity": 14.1, "refractive_index": 2.058, "birefringence": 0.219, "lowest_optical_vibration_at_Γ_in_cm⁻¹": 115, "highest_vibration_at_Γ_without_the_longitudinal_shift_in_cm⁻¹": 945, "highest_vibration_at_Γ_with_the_longitudinal_shift_in_cm⁻¹": 967}, "structure": {"cell": {"a": 4.661, "b": 5.64, "c": 4.839, "beta": 90.13}, "sites": [["Mg", "2e", 0, 0.1784, 0.25], ["Mo", "2f", 0.5, 0.6884, 0.25], ["O", "4g", 0.2446, 0.1224, 0.5992], ["O", "4g", 0.285, 0.3943, 0.0589]], "relaxed_in": "HSEsol", "starting_structure": "a calculated one from the Materials Cloud three-dimensional crystals database, as copied in the data set Massive Atomic Diversity"}, "notes_on_the_results": {"notes": ["Electronic permittivity ε∞, with the ions held: 4.07 along b, and from 3.86 to 4.77 in the plane of a and c, with a mean of 4.24. Well below the gap and above the vibrations, the mean gives a refractive index of 2.058, and the birefringence is 0.219.", "Born charges in e, as means over directions: Mg +2.66 (principal values +2.37, +2.44 and +3.18), Mo +5.76 (principal values +4.49, +5.48 and +7.30), O1 −2.03 (principal values −3.87, −1.24 and −0.99), O2 −2.18 (principal values −3.78, −1.80 and −0.96).", "Static permittivity, with the ions free and the cell held: 11.1 along b, and from 12.4 to 18.7 in the plane of a and c, with a mean of 14.1. Of the 9.84 that the ions add to the mean, 2.58 comes from the vibration at 253 cm⁻¹ (kinetic energy 79% O and 18% Mo), 1.19 from that at 600 cm⁻¹ (82% O and 18% Mo) and 0.95 from that at 182 cm⁻¹ (75% O and 22% Mg). The polar vibrations' mean frequency, weighted by what each adds and taken over inverse squares, is 294 cm⁻¹.", "Optical vibrations at Γ, without the longitudinal shift, run from 115 to 945 cm⁻¹, and number 33. The lowest one's kinetic energy is 78% Mo and 16% O, and the highest one's 92% O. With the field that a long polar wave brings, the highest frequency in any direction is 967 cm⁻¹, and that vibration's kinetic energy is 79% O and 20% Mo."]}, "run_times": {"this_calculation": ["Our DFT code, HSEsol DFPT Γ-point phonons with their ground state (12 atoms, 36 k-points): 7.6 min on 16 vCPUs (AMD EPYC).", "Our DFT code, r²SCAN DFPT Γ-point phonons with their ground state, 2 runs (12 atoms): 7 s (36 k-points) and 9 s (72 k-points) on 16 vCPUs (AMD EPYC).", "Our DFT code, HSEsol single point (12 atoms, 24 k-points): 12 s on 16 vCPUs (AMD EPYC).", "Our DFT code, HSEsol DFPT permittivity and Born charges with their ground state (12 atoms, 24 k-points, 32-point k-mesh for the field's response in a reduced basis, 288-point k-mesh for the sum of the electric susceptibility, 3×3×3 k-mesh for the exact exchange in that response): 16 min on 16 vCPUs (AMD EPYC).", "Together these used 6.3 vCPU-hours."]}}